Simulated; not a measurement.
{"formula": "ZnTa2(P2O7)3", "space_group": "P2_1/c", "property": "spin–orbit splittings at the band edges", "method": {"name": "r²SCAN with spin–orbit coupling", "program": "dft", "known_error": "In our tests on 11 semiconductors with no atom heavier than tellurium, r²SCAN's split-off energies were typically 5% under the measured ones (in Carrier and Wei, arXiv:cond-mat/0403409), while its gaps are usually too narrow, and its spin splittings have had only one test against measurement (Sakano et al., arXiv:1205.3005)."}, "notes": ["The bands, and so the gap, were made self-consistent with spin–orbit coupling, with no atom moved.", "The crystal has an inversion, which with time reversal keeps every level twofold, so no band's spins are split.", "The remaining notes are on the crystal's structure and ground state.", "In a wide-gap oxide of Ti, V, Nb, Ta, Mo or W, the gap in r²SCAN is typically 0 to 15% below the measured edge of absorption, by our tests.", "With spin–orbit coupling a gap in r²SCAN is usually too narrow, so it needn't be nearer the real one than the gap without."], "caution": "The crystal's structure or ground state is in some doubt; see the notes after the results.", "values": {"r²SCAN_gap_without_the_coupling_eV": 3.87, "r²SCAN_gap_with_the_coupling_eV": 3.76, "valence_top_at": "Γ", "conduction_bottom_at": "Γ", "valence_spin_splitting_meV": 0, "valence_spin_splitting_coefficient_α_eV_Å": 0, "conduction_spin_splitting_meV": 0, "conduction_spin_splitting_coefficient_α_eV_Å": 0}, "structure": {"cell": {"a": 6.539, "b": 7.908, "c": 16.585, "beta": 112.21}, "sites": [["Zn", "2a", 0, 0, 0], ["Ta", "4e", 0.2946, 0.0231, 0.3332], ["P", "4e", 0.1809, 0.6031, 0.3383], ["P", "4e", 0.206, 0.1168, 0.5194], ["P", "4e", 0.446, 0.6077, 0.6646], ["O", "2c", 0, 0, 0.5], ["O", "4e", -0.0074, 0.0775, 0.2553], ["O", "4e", 0.1392, 0.4996, 0.404], ["O", "4e", 0.1697, 0.2155, 0.05], ["O", "4e", 0.2035, 0.7049, 0.8558], ["O", "4e", 0.2421, 0.1146, 0.4327], ["O", "4e", 0.2729, 0.6354, 0.5779], ["O", "4e", 0.3576, 0.576, 0.737], ["O", "4e", 0.3874, 0.245, 0.3059], ["O", "4e", 0.399, 0.022, 0.5878], ["O", "4e", 0.4092, 0.5573, 0.3297]], "relaxed_in": "r²SCAN", "starting_structure": "a guess, made by putting other elements into another crystal's structure, and relaxing or resizing it with learned potentials"}, "ground_state": {"method": "r²SCAN", "program": "dft", "energy_above_hull_meV_per_atom": 0, "magnetic_order": "none"}, "notes_on_the_results": {"notes": ["Without the coupling, neither edge is a threefold level that lies clear of the other bands, so no split-off energy is given.", "The remaining notes are on the crystal's structure and ground state.", "The ground state's band edges weren't searched for again with spin–orbit coupling, so its gap with that may be too wide."]}, "run_times": {"this_property": ["r²SCAN+SOC single point with band energies (60 atoms, 12 k-points, with a search for the band edges over many further k-points): 48 s on 16 vCPUs (AMD EPYC)."]}}